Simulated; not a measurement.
{"formula": "BaFe2As2", "space_group": "I4/mmm", "property": "vacancy", "of": {"defect": "Ba vacancy", "charge": 0}, "method": {"name": "r²SCAN supercell, relaxed in a fixed cell", "program": "dft", "known_error": "In 25 pure metals the vacancy's energy was 0.3 eV from the measured one on average and up to 1.1 eV off; no alloy or metallic compound was checked, and of magnetic compounds only two oxides, whose O vacancies were 0.3 and 0.9 eV too high."}, "notes": ["It is in an antiferromagnetic supercell of 60 atoms that repeats every 11.2 Å.", "In the compound the chemical potential of Ba is at most its element's, and wherever it is lower, the vacancy costs less by as much.", "The remaining notes are on the crystal's structure and ground state.", "In square sheets of Fe in tetrahedra, r²SCAN gives moments that are too large, and often a gap. Real crystals with such sheets are mostly metals, with smaller moments or, as in FeSe and LiFeAs, no magnetic order.", "r²SCAN can give a metal moments that are too large, or that the real one lacks, and can choose the wrong order."], "caution": "The crystal's structure or ground state is in some doubt; see the notes after the results.", "structure": {"cell": {"a": 4.039, "c": 13.194}, "sites": [["Ba", "2a", 0, 0, 0], ["Fe", "4d", 0, 0.5, 0.25], ["As", "4e", 0, 0, 0.3546]], "relaxed_in": "r²SCAN", "starting_structure": "a measured one from the Crystallography Open Database"}, "values": {"formation_energy_with_its_atom_put_in_its_element_eV": 3.28, "the_same_with_no_atom_moved_eV": 3.57, "element_as": "bcc Ba (space group Im-3m)", "change_of_net_moment_muB": 0.0}, "ground_state": {"method": "r²SCAN", "program": "dft", "energy_above_hull_meV_per_atom": 0, "magnetic_order": "antiferromagnetic"}, "notes_on_the_results": {"notes": ["Relaxing moves the nearest atoms: 8 As by 0.04 Å outwards; 8 Fe by 0.03 Å outwards; 4 Ba by 0.25 Å inwards.", "A learned potential (PET-OMat) gave DFT its first guess, and found no other low minimum by pushing the atoms around this vacancy.", "The remaining notes are on the crystal's structure and ground state.", "Its volume ends 5% larger than in the measured structure from which it began, which is beyond the usual error.", "In its magnetic order, a distortion strains the crystal by up to 2.2%, which is averaged out in the structure that is given."]}, "run_times": {"this_property": ["The learned potential PET-OMat, relaxations of a supercell with a vacancy (59 atoms, 1 defect position): 21 s on 16 vCPUs (Intel Xeon).", "r²SCAN relaxation in a fixed cell, 2 runs (16 k-points, spin-polarised, 4 steps): 73 s (60 atoms) and 85 s (59 atoms) on 16 vCPUs (Intel Xeon).", "r²SCAN single point, 3 runs (spin-polarised): from 17 s (10 atoms, 768 k-points) to 4.2 min (59 atoms, 128 k-points) on 16 vCPUs, summing to 6.2 min.", "r²SCAN single point (10 atoms, 96 k-points, spin-polarised): 17 s on 4 vCPUs (Intel Xeon).", "Together these used 2.5 vCPU-hours.", "Its runs, timed or not, include those on the perfect crystal, but not any shared ones behind its element's energy."]}}